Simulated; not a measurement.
{"formula": "Y2ZrAg", "space_group": "P4/mmm", "property": "electric field gradients and quadrupole couplings", "method": {"name": "r²SCAN", "program": "dft", "known_error": "In our tests on 74 crystals, none a known magnet or with a U, 83 quadrupole couplings lay typically 10% from the measured ones, but small ones can be far off, and in four salts with nearly degenerate d orbitals Fe's Mössbauer splittings were mostly 1.6 to 3 times too large."}, "notes": ["The gradients are for atoms at rest. Vzz is the tensor's principal value of largest size. A coupling is the size of eQVzz/h, for the isotope's tabulated quadrupole moment Q (Stone, IAEA, INDC(NDS)-0833, 2021).", "The gradients are those of the magnetic state, whose order, uneven filling of the orbitals or slight distortion can give a site a gradient or an asymmetry that the structure's symmetry forbids. Where it makes a site's atoms differ, the largest is given. An NQR line leaves out the hyperfine field of that order, which would split it."], "caution": "Some of these results are doubtful; see the notes after them.", "structure": {"cell": {"a": 3.455, "c": 8.599}, "sites": [["Y", "2g", 0, 0, 0.2687], ["Zr", "1c", 0.5, 0.5, 0], ["Ag", "1d", 0.5, 0.5, 0.5]], "relaxed_in": "r²SCAN", "starting_structure": "a calculated one from the Alexandria database"}, "values": {"sites": {"Y": {"Vzz_1e21_V_per_m2": -2.8, "asymmetry": 0.0}, "Zr": {"Vzz_1e21_V_per_m2": 3.19, "asymmetry": 0.0, "Vzz_axis": "along c", "isotope": "91Zr", "quadrupole_coupling_size_MHz": 13.6, "highest_NQR_line_MHz": 4.08}, "Ag": {"Vzz_1e21_V_per_m2": -4.18, "asymmetry": 0.0}}}, "ground_state": {"method": "r²SCAN", "program": "dft", "energy_above_hull_meV_per_atom": 82, "magnetic_order": "antiferromagnetic"}, "notes_on_the_results": {"notes": ["At Y and Ag, a coarser mesh of k-points may change the gradient by up to a quarter, or by 0.04 × 10²¹ V/m² where it is small.", "The remaining notes are on the crystal's structure and ground state.", "DFT often gives a metal weak moments that the real one lacks, so this one's may not be real."]}, "run_times": {"this_property": ["r²SCAN single point with electric field gradients, 2 runs (8 atoms, spin-polarised): 24 s (968 k-points) and 45 s (1,960 k-points) on 16 vCPUs (AMD EPYC)."]}}